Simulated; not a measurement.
{"formula": "GeTaTe4", "space_group": "Cmc2_1", "property": "Bader charges", "method": {"name": "r²SCAN+rVV10, with Bader's analysis of the density", "program": "our DFT code", "known_error": "In our tests on over 100 crystals, our DFT code's and VASP's mean charges of an element differed by 0.01 e in the median, and by about 0.3 e at most, in perchlorates, where our DFT code's match a calculation with all the electrons."}, "notes": ["Sites are numbered by element in the order of the structure's list, and are given only where an element's atoms differ by 0.05 e or more.", "A Bader charge is not an oxidation state: in a salt it's usually smaller, and in an alloy it also counts how the atoms share the space.", "Our own script averages the atoms' charges, and gives any maximum of the density on a bond between two like atoms of a non-metal or metalloid to those atoms.", "Electrons between the atoms, as in an electride, count as an atom's unless the density has a maximum there.", "The values leave out spin–orbit coupling."], "structure": {"cell": {"a": 3.827, "b": 16.285, "c": 10.9}, "sites": [["Ge", "4a", 0, 0.2325, 0], ["Ta", "4a", 0, 0.3502, 0.183], ["Te", "4a", 0, 0.0259, 0.738], ["Te", "4a", 0, 0.1144, 0.4955], ["Te", "4a", 0, 0.2729, 0.7599], ["Te", "4a", 0, 0.3795, 0.4558]], "relaxed_in": "r²SCAN+rVV10", "starting_structure": "a calculated one from the Alexandria database"}, "values": {"mean_charges_e": {"Ge": 0.22, "Ta": 1.38, "Te": -0.4}, "charges_of_unlike_sites_e": {"Te1": -0.39, "Te2": -0.4, "Te3": -0.51, "Te4": -0.3}, "mean_basin_volumes_Å3": {"Ge": 18.2, "Ta": 15.2, "Te": 34.1}}, "ground_state": {"method": "r²SCAN+rVV10", "program": "our DFT code", "energy_above_hull_meV_per_atom": 53, "magnetic_order": "none"}, "run_times": {"this_property": ["Our DFT code, r²SCAN+rVV10 single point with Bader charges (12 atoms, 270 k-points): 20 s on 16 vCPUs (AMD EPYC)."]}}